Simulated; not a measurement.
{"material": "amorphous Zn₂SnO₄", "nominal_atomic_percent": {"O": 57.14, "Sn": 14.29, "Zn": 28.57}, "how_its_cells_were_made": "The learned potential PET-MAD-S 1.6 cooled 6 melts of about 98 atoms (starting temperature 3100 to 3900 K) at 68 to 87 K/ps, with its pressure corrected to DFT's, to 45% of their starting temperature, and then to 300 K in a few ps. VASP, in r²SCAN+rVV10 without spin, then relaxed each glass's atoms and volume at 0 K. Springs kept the hot anions from pairing. So fast a quench leaves more disorder than a real glass has, and the composition may really crystallise or unmix.", "cell": "Number 6 of 6. One cell's values scatter about the glass's.", "atoms_in_the_cell": {"O": 56, "Sn": 14, "Zn": 28}, "structure": {"method": "A learned potential's quench, last relaxed in r²SCAN+rVV10 by our DFT code.", "cubic_cell_side_angstrom": 10.614, "positions_angstrom": {"O": [[9.25, 8.81, 8.68], [5.17, 6.44, 4.82], [1.5, 8.75, 8.21], [4.39, 9.11, 3.82], [7.16, 5.3, 7.27], [3.64, 4.32, 2.81], [7.78, 10.28, 1.42], [10.56, 9.12, 3.25], [2.06, 9.66, 1.39], [6.76, 7.45, 9.84], [6.82, 10.43, 8.98], [2.37, 3.21, 6.09], [8.72, 5.28, 0.03], [3.9, 7.53, 7.65], [7.6, 8.6, 3.79], [0.59, 6.22, 2.32], [9.73, 6.26, 8.26], [4.92, 10.44, 0.94], [2.31, 5.77, 4.97], [0.09, 1.41, 2.17], [3.09, 1.59, 3.23], [9.79, 6.39, 5.43], [2.83, 7.41, 2.52], [8.45, 1.13, 3.82], [9.82, 0.78, 7.54], [1.51, 1.22, 8.64], [6.14, 2.49, 1.61], [0.71, 3.89, 3.59], [10.22, 3.48, 7.38], [4.46, 4.93, 7.27], [4.77, 10.32, 6.18], [6.02, 4.54, 10.01], [4.55, 2.35, 8.18], [3.99, 10.25, 8.76], [6.42, 5.22, 1.92], [9.01, 3.51, 1.94], [10.09, 9.11, 5.9], [3.45, 5.58, 0.15], [6.6, 8.17, 6.52], [2.95, 2.24, 0.44], [10.09, 0.23, 10.53], [7.43, 0.03, 6.08], [9.23, 7.92, 1.01], [0.57, 3.85, 10.55], [5.63, 7.71, 1.81], [8.34, 2.41, 10.05], [5.86, 0.69, 4.02], [8.48, 3.55, 4.9], [0.99, 7.34, 10.44], [5.45, 3.3, 4.86], [0.13, 1.45, 5.04], [1.93, 5.35, 8.54], [7.02, 2.38, 7.14], [2.31, 8.48, 5.53], [2.18, 0.35, 6.09], [4.09, 7.97, 10.4]], "Sn": [[8.77, 7.11, 9.81], [0.63, 8.14, 1.61], [2.62, 7.08, 9.33], [6.22, 9.46, 4.92], [3.16, 9.47, 7.14], [5.48, 6.26, 0.39], [3.43, 7.32, 4.43], [0.2, 10.21, 8.84], [3.97, 8.92, 1.71], [5.63, 6.47, 6.82], [9.82, 2.64, 3.61], [7.04, 2.08, 5.08], [0.95, 1.95, 6.81], [7.38, 3.8, 0.74]], "Zn": [[6.02, 3.85, 8.22], [10.37, 7.61, 7.08], [9.28, 0.24, 5.64], [4.32, 3.1, 6.41], [0.02, 4.69, 8.88], [5.45, 4.8, 3.56], [1.93, 0.99, 1.74], [9.4, 10.55, 2.4], [7.46, 8.38, 1.84], [8.79, 4.92, 6.32], [3.37, 1.34, 9.41], [1.02, 9.83, 4.86], [2.49, 3.94, 10.22], [6.29, 0.66, 2.1], [7.71, 9.36, 7.63], [10.22, 2.21, 0.38], [5.42, 9.4, 9.85], [2.47, 5.54, 1.94], [2.48, 3.31, 4.07], [9.22, 8.0, 4.52], [4.26, 2.67, 1.86], [8.08, 0.42, 10.3], [10.17, 4.97, 1.29], [0.48, 5.66, 4.28], [3.84, 0.53, 4.58], [5.7, 0.83, 7.74], [2.54, 5.13, 6.76], [8.71, 2.37, 8.11]]}}, "density": {"method": "The volume that VASP's r²SCAN+rVV10 gave after the learned potential's quench.", "known_error": "It was 4% from the measured density (root mean square) in 45 oxide glasses and dense films.", "g_per_cm3": 6.09}, "thermal_conductivity": {"method": "Calculated by the harmonic theory of Allen and Feldman, in r²SCAN+rVV10 without spin, by our plane-wave PAW DFT code. That relaxed the cell's atoms again at its volume, to 0.003 eV/Å, and found its force constants by perturbation theory, at 500 eV and Γ. They were interpolated to 4×4×4 wavevectors, with the long-ranged forces of the Born charges. A mode's diffusivity sums its couplings to the others by the heat flux, and we gave that sum's delta function a Gaussian's standard deviation of 0.98 meV, which is four spacings of the lower half of the modes. The modes have Bose–Einstein statistics, and the structure is frozen at every temperature. Anharmonicity, the long free paths of sound waves, any electrons' heat and a film's interfaces are left out.", "known_error": "It usually reads low, and it failed its check on films. For about 55 bulk oxide glasses at room temperature, it gave a median 0.8 of the measured value, and 0.65 to 1.1 for eight in ten. About a quarter of those were measured as diffusivities, which we multiplied by our own heat capacities. For 19 oxide and nitride films the median was 0.8 too, but that range was 0.5 to 1.6, and it predicted the changes between one laboratory's films no better than assuming none. In–Zn and In–Ga–Zn oxides read 0.45 to 0.75, and no oxide of Hf or Zr could be checked. Other temperatures are nearly unchecked, and the cold values can be much lower still, as Si₃N₄'s was at 100 K.", "at_300_k_w_per_m_k": 0.801, "along_x_y_and_z_at_300_k_w_per_m_k": [0.82, 0.811, 0.771], "by_temperature_w_per_m_k": {"100 K": 0.465, "150 K": 0.601, "200 K": 0.693, "250 K": 0.757, "300 K": 0.801, "400 K": 0.854, "500 K": 0.883, "600 K": 0.9}}, "dielectric_response": {"method": "Perturbation theory in r²SCAN+rVV10 by our DFT code, on a shifted 2×2×2 mesh, with the ions' part from the harmonic modes at Γ. One soft mode can dominate that part in a cell.", "known_error": "These weren't themselves checked against measurements. In 356 oxide cells both constants were a median 2% above those of a method in VASP, whose static constant erred by about 25% against measured oxides. That one was 1.6 to 1.8 times too high for five of nine films with much La or Zr, and only 0.4 to 0.6 of the four highest measured constants, those of Nb₂O₅, SrTa₂O₆, LaLuO₃ and a bismuth borate.", "electronic_dielectric_constant": 4.34, "static_dielectric_constant": 13.2, "mean_born_charges_e": {"O": -2.07, "Sn": 3.96, "Zn": 2.16}}, "run_times": ["r²SCAN+rVV10 relaxation, perturbation theory with a field and Allen–Feldman sums in our DFT code (98 atoms): 636 s on 16 vCPUs (AMD EPYC)."]}